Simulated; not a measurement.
{"formula": "BiInS3", "space_group": "Pnma", "property": "infrared spectrum", "method": {"name": "r²SCAN+rVV10, from the harmonic vibrations at Γ and the Born charges, with the response to a field in r²SCAN", "program": "dft", "known_error": "In our tests of r²SCAN on 200 measured infrared and Raman lines of 41 crystals, half of the frequencies were within 1.6% and nine in ten within 7%, soft ones worst, but no intensity was compared with a measurement."}, "notes": ["By symmetry, the optical modes are 10Ag + 5B1g + 10B2g + 5B3g, seen in Raman spectra alone; 9B1u + 4B2u + 9B3u, seen in infrared spectra alone; and 5Au, seen in neither.", "The lines are at their harmonic, transverse frequencies. Stability away from Γ wasn't calculated. Intensities are areas, averaged over directions and for a mole of the formula as it's written. A relative one has the largest as 100, and is null where symmetry forbids the line. Brackets give the direction of the field that is absorbed. Only the main shares of the kinetic energy are given. A line with no motion named may still stretch bonds.", "The values leave out spin–orbit coupling.", "The remaining notes are on the crystal's structure and ground state.", "Without spin–orbit coupling, the gap in r²SCAN+rVV10 of a compound of Pb, Bi or Po can be far wider than the real one, as it is in PbTe and Bi₂Te₃.", "With spin–orbit coupling a gap in r²SCAN+rVV10 is usually too narrow, so it needn't be nearer the real one than the gap without."], "caution": "The crystal's structure or ground state is in some doubt; see the notes after the results.", "values": {"infrared_active_lines": 22, "strongest_line_cm-1": 131, "its_intensity_km_per_mol": 872, "total_intensity_km_per_mol": 2869, "highest_polar_longitudinal_frequency_cm-1": 313, "lines": [{"frequency_cm-1": 25, "symmetry": "B1u (∥ c)", "relative_intensity": 0, "raman_active": false, "kinetic_energy": "Bi 52%, In 26%, S 22%"}, {"frequency_cm-1": 28, "symmetry": "Au", "relative_intensity": null, "raman_active": false, "kinetic_energy": "Bi 62%, In 19%, S 19%"}, {"frequency_cm-1": 42, "symmetry": "B3u (∥ a)", "relative_intensity": 0, "raman_active": false, "kinetic_energy": "Bi 92%"}, {"frequency_cm-1": 44, "symmetry": "B1g", "relative_intensity": null, "raman_active": true, "kinetic_energy": "Bi 95%"}, {"frequency_cm-1": 45, "symmetry": "B3g", "relative_intensity": null, "raman_active": true, "kinetic_energy": "Bi 95%"}, {"frequency_cm-1": 47, "symmetry": "Ag", "relative_intensity": null, "raman_active": true, "kinetic_energy": "Bi 64%, In 31%"}, {"frequency_cm-1": 53, "symmetry": "B2g", "relative_intensity": null, "raman_active": true, "kinetic_energy": "Bi 56%, In 33%"}, {"frequency_cm-1": 57, "symmetry": "Ag", "relative_intensity": null, "raman_active": true, "kinetic_energy": "Bi 84%"}, {"frequency_cm-1": 62, "symmetry": "Au", "relative_intensity": null, "raman_active": false, "kinetic_energy": "In 61%, Bi 26%"}, {"frequency_cm-1": 63, "symmetry": "B1u (∥ c)", "relative_intensity": 18, "raman_active": false, "kinetic_energy": "Bi 45%, In 37%, S 18%"}, {"frequency_cm-1": 64, "symmetry": "B2u (∥ b)", "relative_intensity": 0, "raman_active": false, "kinetic_energy": "In 49%, Bi 40%"}, {"frequency_cm-1": 73, "symmetry": "B1g", "relative_intensity": null, "raman_active": true, "kinetic_energy": "In 87%"}, {"frequency_cm-1": 75, "symmetry": "B3g", "relative_intensity": null, "raman_active": true, "kinetic_energy": "In 88%"}, {"frequency_cm-1": 75, "symmetry": "B2g", "relative_intensity": null, "raman_active": true, "kinetic_energy": "Bi 51%, In 38%"}, {"frequency_cm-1": 80, "symmetry": "B2g", "relative_intensity": null, "raman_active": true, "kinetic_energy": "Bi 70%, S 18%"}, {"frequency_cm-1": 83, "symmetry": "Ag", "relative_intensity": null, "raman_active": true, "kinetic_energy": "In 57%, Bi 23%, S 19%"}, {"frequency_cm-1": 83, "symmetry": "B3u (∥ a)", "relative_intensity": 2, "raman_active": false, "kinetic_energy": "In 74%, S 26%"}, {"frequency_cm-1": 110, "symmetry": "B3u (∥ a)", "relative_intensity": 1, "raman_active": false, "kinetic_energy": "In 50%, Bi 36%"}, {"frequency_cm-1": 113, "symmetry": "B1u (∥ c)", "relative_intensity": 0, "raman_active": false, "kinetic_energy": "In 55%, Bi 32%"}, {"frequency_cm-1": 131, "symmetry": "B2u (∥ b)", "relative_intensity": 100, "raman_active": false, "kinetic_energy": "S 86%", "motion": "stretches Bi–S and In–S"}, {"frequency_cm-1": 132, "symmetry": "Au", "relative_intensity": null, "raman_active": false, "kinetic_energy": "S 87%", "motion": "stretches Bi–S and In–S"}, {"frequency_cm-1": 149, "symmetry": "Ag", "relative_intensity": null, "raman_active": true, "kinetic_energy": "In 64%, S 22%"}, {"frequency_cm-1": 149, "symmetry": "B2g", "relative_intensity": null, "raman_active": true, "kinetic_energy": "In 79%, S 17%"}, {"frequency_cm-1": 176, "symmetry": "B1u (∥ c)", "relative_intensity": 0, "raman_active": false, "kinetic_energy": "S 82%", "motion": "stretches In–S and Bi–S"}, {"frequency_cm-1": 183, "symmetry": "B1g", "relative_intensity": null, "raman_active": true, "kinetic_energy": "S 100%", "motion": "stretches In–S and Bi–S"}, {"frequency_cm-1": 184, "symmetry": "B3g", "relative_intensity": null, "raman_active": true, "kinetic_energy": "S 100%", "motion": "stretches In–S and Bi–S"}, {"frequency_cm-1": 187, "symmetry": "B3u (∥ a)", "relative_intensity": 65, "raman_active": false, "kinetic_energy": "S 81%", "motion": "stretches In–S and Bi–S"}, {"frequency_cm-1": 189, "symmetry": "Ag", "relative_intensity": null, "raman_active": true, "kinetic_energy": "S 91%", "motion": "stretches In–S and Bi–S"}, {"frequency_cm-1": 203, "symmetry": "B3u (∥ a)", "relative_intensity": 0, "raman_active": false, "kinetic_energy": "S 95%", "motion": "stretches Bi–S"}, {"frequency_cm-1": 205, "symmetry": "B2g", "relative_intensity": null, "raman_active": true, "kinetic_energy": "S 92%", "motion": "stretches In–S and Bi–S"}, {"frequency_cm-1": 206, "symmetry": "B2u (∥ b)", "relative_intensity": 38, "raman_active": false, "kinetic_energy": "S 87%", "motion": "stretches In–S"}, {"frequency_cm-1": 213, "symmetry": "Au", "relative_intensity": null, "raman_active": false, "kinetic_energy": "S 85%", "motion": "stretches In–S"}, {"frequency_cm-1": 224, "symmetry": "B1g", "relative_intensity": null, "raman_active": true, "kinetic_energy": "S 90%", "motion": "stretches Bi–S and In–S"}, {"frequency_cm-1": 230, "symmetry": "B1u (∥ c)", "relative_intensity": 61, "raman_active": false, "kinetic_energy": "S 82%", "motion": "stretches Bi–S"}, {"frequency_cm-1": 231, "symmetry": "Ag", "relative_intensity": null, "raman_active": true, "kinetic_energy": "S 90%", "motion": "stretches Bi–S"}, {"frequency_cm-1": 231, "symmetry": "B3g", "relative_intensity": null, "raman_active": true, "kinetic_energy": "S 95%", "motion": "stretches Bi–S"}, {"frequency_cm-1": 233, "symmetry": "Ag", "relative_intensity": null, "raman_active": true, "kinetic_energy": "S 83%, In 16%", "motion": "stretches In–S"}, {"frequency_cm-1": 234, "symmetry": "B2g", "relative_intensity": null, "raman_active": true, "kinetic_energy": "S 87%", "motion": "stretches In–S and Bi–S"}, {"frequency_cm-1": 236, "symmetry": "Au", "relative_intensity": null, "raman_active": false, "kinetic_energy": "S 96%", "motion": "stretches Bi–S"}, {"frequency_cm-1": 238, "symmetry": "B3g", "relative_intensity": null, "raman_active": true, "kinetic_energy": "S 89%", "motion": "stretches In–S"}, {"frequency_cm-1": 239, "symmetry": "B2u (∥ b)", "relative_intensity": 1, "raman_active": false, "kinetic_energy": "S 94%", "motion": "stretches Bi–S"}, {"frequency_cm-1": 240, "symmetry": "B3u (∥ a)", "relative_intensity": 15, "raman_active": false, "kinetic_energy": "S 88%", "motion": "stretches In–S"}, {"frequency_cm-1": 242, "symmetry": "B1g", "relative_intensity": null, "raman_active": true, "kinetic_energy": "S 92%", "motion": "stretches In–S"}, {"frequency_cm-1": 248, "symmetry": "B1u (∥ c)", "relative_intensity": 20, "raman_active": false, "kinetic_energy": "S 81%, In 17%", "motion": "stretches In–S and Bi–S"}, {"frequency_cm-1": 258, "symmetry": "B2g", "relative_intensity": null, "raman_active": true, "kinetic_energy": "S 92%", "motion": "stretches Bi–S"}, {"frequency_cm-1": 265, "symmetry": "B1u (∥ c)", "relative_intensity": 0, "raman_active": false, "kinetic_energy": "S 94%", "motion": "stretches In–S"}, {"frequency_cm-1": 274, "symmetry": "Ag", "relative_intensity": null, "raman_active": true, "kinetic_energy": "S 88%", "motion": "stretches Bi–S"}, {"frequency_cm-1": 276, "symmetry": "B2g", "relative_intensity": null, "raman_active": true, "kinetic_energy": "S 85%", "motion": "stretches In–S and Bi–S"}, {"frequency_cm-1": 277, "symmetry": "B3u (∥ a)", "relative_intensity": 1, "raman_active": false, "kinetic_energy": "S 96%", "motion": "stretches Bi–S"}, {"frequency_cm-1": 279, "symmetry": "B1u (∥ c)", "relative_intensity": 0, "raman_active": false, "kinetic_energy": "S 94%", "motion": "stretches In–S and Bi–S"}, {"frequency_cm-1": 289, "symmetry": "B2g", "relative_intensity": null, "raman_active": true, "kinetic_energy": "S 95%", "motion": "stretches Bi–S and In–S"}, {"frequency_cm-1": 289, "symmetry": "B3u (∥ a)", "relative_intensity": 0, "raman_active": false, "kinetic_energy": "S 93%", "motion": "stretches In–S and Bi–S"}, {"frequency_cm-1": 293, "symmetry": "Ag", "relative_intensity": null, "raman_active": true, "kinetic_energy": "S 94%", "motion": "stretches In–S and Bi–S"}, {"frequency_cm-1": 301, "symmetry": "B1u (∥ c)", "relative_intensity": 2, "raman_active": false, "kinetic_energy": "S 90%", "motion": "stretches Bi–S"}, {"frequency_cm-1": 307, "symmetry": "B3u (∥ a)", "relative_intensity": 0, "raman_active": false, "kinetic_energy": "S 79%, In 18%", "motion": "stretches In–S and Bi–S"}, {"frequency_cm-1": 319, "symmetry": "Ag", "relative_intensity": null, "raman_active": true, "kinetic_energy": "S 97%", "motion": "stretches In–S and Bi–S"}, {"frequency_cm-1": 326, "symmetry": "B2g", "relative_intensity": null, "raman_active": true, "kinetic_energy": "S 93%", "motion": "stretches In–S and Bi–S"}]}, "structure": {"cell": {"a": 9.333, "b": 3.903, "c": 13.11}, "sites": [["Bi", "4c", 0.0166, 0.25, 0.155], ["In", "4c", 0.1571, 0.25, 0.5428], ["S", "4c", 0.1605, 0.25, 0.9776], ["S", "4c", 0.3053, 0.25, 0.7094], ["S", "4c", 0.4965, 0.25, 0.1153]], "relaxed_in": "r²SCAN+rVV10", "starting_structure": "a calculated one from the Alexandria database"}, "ground_state": {"method": "r²SCAN+rVV10", "program": "dft", "energy_above_hull_meV_per_atom": 0, "magnetic_order": "none"}, "notes_on_the_results": {"notes": ["The Born charges, as means over directions and each element's atoms, are 4.47 for Bi, 3.73 for In and −2.73 for S.", "The remaining notes are on the crystal's structure and ground state.", "Learned potentials relaxed some other structures of this formula and put them higher, and DFT didn't calculate them, so one may still be lower."]}, "run_times": {"this_property": ["r²SCAN+rVV10 finite-difference Γ-point phonons with their ground state (20 atoms, 36 k-points): 6.0 min on 16 vCPUs (AMD EPYC).", "r²SCAN DFPT permittivity and Born charges with their ground state (20 atoms, 36 k-points, 336-point k-mesh for the field's response in a reduced basis): 5.4 min on 16 vCPUs (Intel Xeon).", "Together these used 3.0 vCPU-hours."]}}